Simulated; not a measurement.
{"step": "Al(CH3CH(CH2)CH3)3* → Al(CH3CH(CH2)CH3)2* + CH3CH(CH2)CH3*", "covered_by": "Cl*, 10 in the cell, or 6.1 a nm²", "abbreviations": {"CH3CH(CH2)CH3": "isobutyl, C4H9"}, "face": "NiAl(110)", "about": "Part of a network of reactions for the thermal atomic layer deposition of NiAl on itself. The slab was cut from the crystal at rev-vdW-DF2's lattice (a = 2.881 Å), and is 6.2 Å thick, with its lowest 50% of atoms held and Al and Ni outermost. In rev-vdW-DF2 it had the lowest surface energy of 8 endings of 5 low-index faces that aren't polar, each in its smallest cell, at chemical potentials midway between those of the film's equilibria with its two neighbouring solids. In rev-vdW-DF2's tests of this slab with Cl, CO and an adatom, a finer k-mesh than the energies' moved an energy of adsorption by up to 0.02 eV (1.2%), a wider cell (where the site was the same) by 0.01 eV (1.1%), and more held layers by 0.04 eV (2.9%), where the percentages are of those energies' mean size.", "method": "Plane-wave PAW DFT in our DFT code. rev-vdW-DF2 made the structures and vibrations, from starts that learned potentials proposed, and r²SCAN+rVV10, optB88-vdW and RPBE are single points on those structures. optB88-vdW is close kin to rev-vdW-DF2, so their agreement shows little. RPBE has no dispersion, so it binds large fragments too weakly, to the slab and to each other. A star marks what is adsorbed. Energies are electronic, with no zero-point energy unless they say so. PET-MAD ran with D3 dispersion. The slab is Al56Ni56, with its lowest 56 atoms held, in a cell of 1.64 nm² by 27.5 Å, with a dipole correction. Its k-mesh is 2×2 shifted for structures and 3×3 for energies, which are extrapolated from a Gaussian smearing of 0.2 eV. Each energy had a search for lower electronic states. rev-vdW-DF2's also tested for a magnet, and the other methods have spin only where it found one. In a bond or a structure the slab's atoms are marked (s) and the layer's (l), and z is from the slab's highest atom under the layer alone. Atoms count as bonded within 1.22 times the sum of their covalent radii plus 0.1 Å, and hollows of different stacking aren't told apart. Wavenumbers are with the slab held still, so by the reduced mass the stretch of a bond to one of its atoms is too low, by up to about half where that atom is much the lighter. The layer is held still too, so the stretch of a heavy atom's bond to one of its light atoms can be several times too low. The layer's copies are spectators, and whatever the equation names is added to them. Every structure has that same count, which stay whole on the slab but are arranged anew, and its energy is taken against the layer alone, as its own search arranged it, which needn't be the lowest way. What is added can squeeze the spectators into the rest of a small cell, which can cost more than on a wide face at this coverage. Only a metal atom that is added, bare or in a complex, may bond to spectators, and not if one of its ligands is their like. Any other bond to one counts as another species, and so as another step. Whether such a layer would form, or last at a process's temperature, isn't tested here. Each reactant and product is at its lowest found, in a cell of its own with the whole layer. But Al(CH3CH(CH2)CH3)3* was sought by landing the free molecule, so a lower form may lie behind a barrier. A path may pass through such a form, and the values still count from the given one.", "the_layer_alone_in_rev-vdW-DF2": {"copies_by_their_bonds": {"Cl to 2 Al and 1 Ni": 5, "Cl to 1 Al and 1 Ni": 4, "Cl to 1 Al and 2 Ni": 1}}, "search": "The learned potential PET-MAD began 18 scans and 40 guesses with the bonds half made, tried tops in 64 further arrangements of the spectators, and refined the lowest. DFT tried 3 of its lowest paths, and a lower one may exist. Moves between sites, of the spectators too, are taken to be faster than the step.", "known_errors": ["Against 15 barriers of small molecules on Ru, Rh, Ir and NiAl, derived from measurements (three are those of functionals that match molecular beams, one of them RPBE), the mean absolute error was 0.41 eV (46% of the mean size) in rev-vdW-DF2, 0.50 (55%) in r²SCAN+rVV10, 0.35 (39%) in optB88-vdW and 0.16 (18%) in RPBE. On average rev-vdW-DF2 put the 7 from the gas 0.56 eV (77%) too low, the 5 splittings on the surface 0.29 eV (31%) too low and the 3 recombinations 0.28 eV (22%) too high. In rev-vdW-DF2, 29 differences between them of over 0.2 eV (0.87 on average) were 58% off, and 86% had the right sign. So rev-vdW-DF2 missed our pass mark (0.2 eV and 25%, with differences under 50% off and 85% right in sign). RPBE met it. Trends between faces are barely tested. No measured case had a halogen, a precursor or a large ligand, or was on Mo or a silicide.", "In all 26 whole reactions that were checked against tabulated enthalpies (of metal halides, carbonyls and RuO₄), all four methods put the way from the gaseous precursor to the film too far uphill, by a mean 1.6 to 1.9 eV a molecule (47% to 57% of the mean size). Their spread doesn't show this error, and how it's shared among the steps is unknown.", "That check is of clean faces. Among spectators only two values were checked, water's binding among O on Ru and CO's barrier to burning among O on Rh (with 0.44 of a layer, against the measured 0.5), and the mean absolute error was 0.18 eV (20% of the mean size) in rev-vdW-DF2, 0.33 (37%) in r²SCAN+rVV10, 0.18 (21%) in optB88-vdW and 0.27 (30%) in RPBE. These are too few for a pass.", "A lower arrangement may exist. A fragment that is no step's reactant has seldom had such a start.", "Of 161 random states and tops on covered faces, a search twice as long from another seed found one lower by over 0.1 eV for 29 (18%), by 1.12 eV at most, and only a higher one for 25. It found one for 1 of the 2 that had none.", "In 14 random cases with no spin in the narrower cells, VASP's r²SCAN+rVV10 gave the saddles' heights over their two ends within 0.008 eV of this program's on average (1.0% of their mean size), and 0.04 eV at worst."], "outcome": "The top is a saddle that was converged on DFT's forces, with a negative curvature along its mode. DFT relaxations from its two sides gave the structures before and after it. Those could stop at 0.05 eV/Å, so either may be a shelf and no true minimum. The saddle's mode hardly changes the reacting Al–C distance, so it's mainly another motion, such as a turn, a slide or an approach to the slab.", "top_above_the_reactants_eV": {"covered": {"rev-vdW-DF2": 0.31, "r²SCAN+rVV10": 0.25, "optB88-vdW": 0.37, "RPBE": 0.68, "range": "0.43 eV, 107% of their mean size (0.12 eV without RPBE)"}, "clean": {"rev-vdW-DF2": 0.08, "r²SCAN+rVV10": 0.05, "optB88-vdW": 0.13, "RPBE": 0.24}}, "top_above_the_free_molecule_eV": {"covered": {"rev-vdW-DF2": -0.69, "r²SCAN+rVV10": -0.76, "optB88-vdW": -0.95, "RPBE": 1.76, "range": "2.71 eV, 261% of their mean size (0.26 eV without RPBE)", "signs": "differ, but only by RPBE's"}, "clean": {"rev-vdW-DF2": -1.17, "r²SCAN+rVV10": -1.33, "optB88-vdW": -1.23, "RPBE": 0.86}}, "rise_of_the_top_from_the_clean_face_eV": {"rev-vdW-DF2": 0.48, "r²SCAN+rVV10": 0.57, "optB88-vdW": 0.28, "RPBE": 0.9, "range": "0.62 eV, 111% of their mean size (0.29 eV without RPBE)", "signs": "agree"}, "entrance": "PET-MAD pressed the molecule through the layer onto the slab and lifted it off in several ways, and DFT relaxed only the highest point of the lowest one or two, with the height of its centre held and springs that keep its bonds from stretching far, which can raise it. A point whose layer then moved by over 0.8 Å is passed over, so the easiest way in may be lower. It lay 3.1 Å from the slab, and at -0.61 eV against the free molecule in rev-vdW-DF2. So no clear barrier over the gas was seen, but the potential may hide one further in. The layer moved by up to 0.7 Å in that relaxation, so a point further in may lie higher.", "rates": {"about": "By transition-state theory, at kT/h over the highest in free energy of the top and the two sides, with no tunnelling, diffusion or count of equivalent paths. Where two fragments meet, a constant is per site, and is to be multiplied by both coverages. The adsorbate's atoms vibrate harmonically on a rigid slab, with imaginary modes and those under 50 cm⁻¹ raised to that, which understates the entropy of what is loosely bound. They leave out the layer's own vibrations and the entropy of its arrangements. The products apart have no energy here, so no rise to them is counted.", "°C": [200, 300, 400], "forward": {"rev-vdW-DF2_zero_point_change_to_the_top_eV": 0.05, "rev-vdW-DF2_prefactor_over_the_top_at_300_°C_per_s": "7.8e+11", "log10_rate_constant_per_s": {"rev-vdW-DF2": [8.0, 8.7, 9.2], "r²SCAN+rVV10": [8.7, 9.2, 9.6], "optB88-vdW": [7.4, 8.2, 8.8], "RPBE": [4.0, 5.4, 6.4], "range": [4.7, 3.8, 3.2], "range_without_RPBE": [1.3, 1.0, 0.8]}}, "from_the_gas": {"about": "Of an ideal gas that is trapped at every collision, and then either leaves or takes this step, on 15 sites a nm². It assumes a free way to where the path begins, which may be a ready hole in the layer, so the real chance may be orders of magnitude lower.", "collisions_per_site_and_s_at_10_Pa": [5700.0, 5200.0, 4800.0], "log10_chance_per_collision_if_the_way_in_is_free": {"rev-vdW-DF2": [-1.0, -2.0, -2.8], "r²SCAN+rVV10": [-0.4, -1.4, -2.2], "optB88-vdW": [0.0, -0.2, -0.9], "RPBE": [-27.1, -23.6, -21.1], "range": [27.1, 23.4, 20.2], "range_without_RPBE": [1.0, 1.8, 1.9]}}}, "in_rev-vdW-DF2": {"apart": {"Al(CH3CH(CH2)CH3)3*": "no bond to the slab; Al to a spectator's Cl"}, "along_the_path": {"before": {"eV_against_the_top_on_the_structures_mesh": -0.01, "parting_Al1–C28_Å": 2.52, "bonded": "Al to 1 Al and 1 Ni; C to 1 Al"}, "top": {"eV_against_the_top_on_the_structures_mesh": 0.0, "parting_Al1–C28_Å": 2.67, "bonded": "Al to 1 Al and 1 Ni; C to 1 Al"}, "after": {"eV_against_the_top_on_the_structures_mesh": -0.04, "parting_Al1–C28_Å": 3.2, "bonded": "Al to 1 Ni; C to 1 Al"}}, "at_the_top": {"bonds_to_the_slab_Å": {"Al1–Ni(s)": [2.45], "Al1–Al(s)": [3.0], "C28–Al(s)": [2.09]}, "own_bonds_Å": {"Al1–C2": 2.0, "C2–C5": 1.55, "C5–C7": 1.53, "C5–C11": 1.53, "Al1–C15": 2.01, "C15–C18": 1.54, "C18–C20": 1.53, "C18–C24": 1.53, "C28–C31": 1.54, "C31–C33": 1.53, "C31–C37": 1.52}, "bader_charge_e": -0.03, "bader_charges_e": {"Al1": 2.05, "C2": -0.67, "C5": 0.08, "C7": 0.03, "C11": 0.02, "C15": -0.67, "C18": 0.09, "C20": 0.02, "C24": 0.02, "C28": -0.68, "C31": 0.08, "C33": 0.02, "C37": 0.02}, "work_function_eV": {"the_layer_alone": 5.05, "with_it": 4.86}, "wavenumbers_cm-1": "32 38 51 65 69 76 79 89 102 104 106 122 126 134 145 171 174 238 242 252 256 263 277 302 303 321 349 359 378 388 394 412 424 509 566 567 588 631 638 808 810 811 894 898 900 927 932 934 938 939 945 991 1001 1014 1033 1049 1058 1131 1135 1145 1150 1157 1174 1180 1190 1193 1283 1295 1298 1298 1301 1306 1344 1345 1346 1356 1360 1367 1370 1372 1392 1429 1432 1433 1436 1438 1439 1446 1449 1450 1453 1455 1458 2777 2819 2860 2897 2899 2926 2927 2927 2931 2933 2934 2942 2944 2958 2979 2986 2988 2990 2992 2996 2998 3001 3005 3006 3009 3020 3029", "to_the_nearest_spectators_Å": ["H32–Cl(l) 2.53", "H29–Cl(l) 2.55", "H32–Cl(l) 2.58"], "structure_Å": "Al1 0.00 0.00 2.28; C2 1.01 1.23 3.49; H3 1.96 0.67 3.57; H4 1.28 2.17 2.99; C5 0.48 1.52 4.91; H6 -0.31 0.79 5.19; C7 1.60 1.40 5.95; H8 1.23 1.60 6.97; H9 2.04 0.39 5.95; H10 2.40 2.12 5.73; C11 -0.15 2.92 5.00; H12 -0.52 3.12 6.02; H13 -0.99 3.05 4.31; H14 0.61 3.69 4.76; C15 -0.31 -1.87 2.94; H16 -1.35 -2.13 2.67; H17 0.33 -2.56 2.33; C18 -0.04 -2.23 4.42; H19 -0.45 -1.42 5.06; C20 -0.75 -3.53 4.81; H21 -0.38 -4.36 4.19; H22 -0.56 -3.79 5.86; H23 -1.83 -3.45 4.65; C24 1.46 -2.33 4.70; H25 1.89 -3.19 4.16; H26 2.01 -1.43 4.38; H27 1.66 -2.49 5.77; C28 -2.38 1.17 2.62; H29 -2.41 2.27 2.55; H30 -1.50 1.03 3.29; C31 -3.60 0.71 3.45; H32 -4.48 0.74 2.79; C33 -3.85 1.69 4.60; H34 -4.76 1.41 5.16; H35 -3.00 1.70 5.30; H36 -4.00 2.72 4.23; C37 -3.46 -0.71 3.98; H38 -3.31 -1.44 3.17; H39 -4.36 -1.01 4.54; H40 -2.60 -0.79 4.66; Al(s) -2.31 0.84 0.56; Ni(s) -0.01 0.06 -0.18; Cl(l) -6.19 2.44 2.00; Cl(l) -0.70 3.91 1.59; Cl(l) -6.15 -0.89 1.70"}}, "notes": ["Al(CH3CH(CH2)CH3)3* is bound differently on the clean face (Al to 2 Al and 2 Ni; C to 1 Al), so the two faces' values are of unlike states.", "In RPBE the reactant lies above the free molecule at this structure, so barriers and rates from that state mean little there."], "doubts": ["Some of these results are doubtful; see the notes after them."], "notes_on_the_results": {"doubts": ["In rev-vdW-DF2 1 of 7 starts of Al(CH3CH(CH2)CH3)3* didn't stay as they were. The lowest of those became Al(CH3CH(CH2)CH3)2* + CH3CH(CH2)CH3*, 0.07 eV below the given state, which may be short-lived.", "On PET-MAD 8 of 56 starts of Al(CH3CH(CH2)CH3)3* broke up, so it may split where it reaches the slab, as most of those starts put it in a ready hole in the layer. Its state is only the lowest that stayed whole.", "In rev-vdW-DF2 3 of 5 starts of Al(CH3CH(CH2)CH3)3* on the clean face didn't stay as they were. The lowest of those became Al(CH3CH(CH2)CH3)2* + CH3CH(CH2)CH3*, 0.05 eV below the given state, which may be short-lived.", "On a rigid slab the saddle has no imaginary mode, so its lowest one is left out of the rates."]}, "run_times": ["a search for a fragment's layers with the learned potential PET-MAD (134 atoms): 3,970 s on 16 vCPUs (Intel Xeon).", "anneals by molecular dynamics, and relaxations with a learned potential, and not DFT (122 atoms): 92 s on one shared H100.", "relaxations with a learned potential, and not DFT (122 atoms): 1 s on one shared H100.", "rev-vdW-DF2 relaxation of a slab in our DFT code, 5 runs (122 atoms): 215 to 528 s each on 16 vCPUs (AMD EPYC, Intel Xeon).", "rev-vdW-DF2 single point on a slab in our DFT code, with a search for lower electronic states, 4 runs (122 to 162 atoms): 98 to 788 s each on 16 vCPUs (AMD EPYC, Intel Xeon).", "a search for a fragment's poses with the learned potential PET-MAD (152 atoms): 2,747 s on 16 vCPUs (AMD EPYC).", "a search for a step's saddles with the learned potential PET-MAD, 2 runs (152 to 162 atoms): 1,728 to 2,818 s each on 16 vCPUs (AMD EPYC).", "a search for a fragment's poses among spectators with the learned potential PET-MAD (162 atoms): 1,728 s on 16 vCPUs (AMD EPYC).", "rev-vdW-DF2 search for a saddle and its ends in our DFT code, with the learned potential PET-MAD choosing the steps (162 atoms): 1,708 s on 16 vCPUs (Intel Xeon).", "r²SCAN+rVV10 single point on a slab in our DFT code, with a search for lower electronic states, 2 runs (122 to 162 atoms): 272 to 1,426 s each on 16 vCPUs (AMD EPYC, Intel Xeon).", "optB88-vdW single point on a slab in our DFT code, with a search for lower electronic states, 2 runs (122 to 162 atoms): 97 to 155 s each on 16 vCPUs (AMD EPYC, Intel Xeon).", "RPBE single point on a slab in our DFT code, with a search for lower electronic states, 2 runs (122 to 162 atoms): 144 to 223 s each on 16 vCPUs (Intel Xeon).", "rev-vdW-DF2 force constants of an adsorbate by finite differences in our DFT code, 7 runs (162 atoms): 794 to 3,960 s each on 16 vCPUs (AMD EPYC, Intel Xeon)."]}